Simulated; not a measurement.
{"formula": "Y3Au7Ge4", "space_group": "C2/m", "property": "electric field gradients and quadrupole couplings", "method": {"name": "r²SCAN", "program": "dft", "known_error": "These runs use's own PAW data, which differ from the ground state's."}, "notes": ["The gradients are for atoms at rest. Vzz is the tensor's principal value of largest size. A coupling is the size of eQVzz/h, for the isotope's tabulated quadrupole moment Q (Stone, IAEA, INDC(NDS)-0833, 2021). A site's number counts its element's sites in the structure's order.", "Spin–orbit coupling is left out, which can move the gradients at and beside Au. In our tests it moved some heavy elements' by next to nothing, and Bi's in Bi₂Se₃ by over half."], "caution": "Some of these results are doubtful; see the notes after them.", "values": {"sites": {"Y1": {"Vzz_1e21_V_per_m2": 3.33, "asymmetry": 0.2}, "Y2": {"Vzz_1e21_V_per_m2": 1.76, "asymmetry": 0.11}, "Au1": {"Vzz_1e21_V_per_m2": 7.69, "asymmetry": 0.31, "Vzz_axis": "at 61° to its shortest bond (to Ge)", "isotope": "197Au", "quadrupole_coupling_size_MHz": 102, "highest_NQR_line_MHz": 51.7}, "Au2": {"Vzz_1e21_V_per_m2": 12.3, "asymmetry": 0.58, "Vzz_axis": "at 75° to its shortest bond (to Ge)", "isotope": "197Au", "quadrupole_coupling_size_MHz": 162, "highest_NQR_line_MHz": 85.6}, "Au3": {"Vzz_1e21_V_per_m2": -6.67, "asymmetry": 0.64, "Vzz_axis": "at 31° to its shortest bond (to Ge)", "isotope": "197Au", "quadrupole_coupling_size_MHz": 88.2, "highest_NQR_line_MHz": 47.0}, "Au4": {"Vzz_1e21_V_per_m2": 3.22, "asymmetry": 0.3, "Vzz_axis": "at 45° to its shortest bond (to Ge)", "isotope": "197Au", "quadrupole_coupling_size_MHz": 42.6, "highest_NQR_line_MHz": 21.6}, "Ge1": {"Vzz_1e21_V_per_m2": 9.04, "asymmetry": 0.94, "isotope": "73Ge", "quadrupole_coupling_size_MHz": 42.9, "highest_NQR_line_MHz": 6.61}, "Ge2": {"Vzz_1e21_V_per_m2": -4.17, "asymmetry": 0.97, "isotope": "73Ge", "quadrupole_coupling_size_MHz": 19.8, "highest_NQR_line_MHz": 3.03}}}, "structure": {"cell": {"a": 16.07, "b": 4.339, "c": 9.74, "beta": 126.42}, "sites": [["Y", "2a", 0, 0, 0], ["Y", "4i", 0.3103, 0, 0.3116], ["Au", "2c", 0, 0, 0.5], ["Au", "4i", 0.1482, 0, 0.4111], ["Au", "4i", 0.3293, 0, 0.9668], ["Au", "4i", 0.4943, 0, 0.6926], ["Ge", "4i", 0.1286, 0, 0.8473], ["Ge", "4i", 0.3345, 0, 0.714]], "relaxed_in": "r²SCAN", "starting_structure": "a calculated one from the Alexandria database"}, "ground_state": {"method": "r²SCAN", "program": "dft", "energy_above_hull_meV_per_atom": 33, "magnetic_order": "none"}, "notes_on_the_results": {"notes": ["At Au3, a coarser mesh of k-points changes the gradient by 6%.", "At Au4, a coarser mesh of k-points changes the gradient by 7%.", "By Löwdin's projections in the DFT code, Au1's d orbitals hold 9.65 electrons, and dxy + dx²−y² − (dxz + dyz)/2 − dz² is −0.01, with z along the axis of Vzz; Au2's d orbitals hold 9.61 electrons, and dxy + dx²−y² − (dxz + dyz)/2 − dz² is −0.05, with z along the axis of Vzz; Au3's d orbitals hold 9.58 electrons, and dxy + dx²−y² − (dxz + dyz)/2 − dz² is +0.02, with z along the axis of Vzz. These counts move charge from anions to cations, so they compare only between sites with like neighbours, and to about 0.03 electron. A positive imbalance makes Vzz more positive, but uneven p orbitals, which aren't counted, often outweigh it.", "The gradient at Au1, Au2, Au3 and Au4 is less sure than the known error says. Those of linear gold(I) were 11 to 38% too small, and those of square-planar gold(III) up to 1.9 mm/s off, most of all where the measured one is near zero.", "At Y1, Y2, Ge1 and Ge2, a coarser mesh of k-points may change the gradient by up to a quarter, or by 0.04 × 10²¹ V/m² where it is small.", "Where the asymmetry is near 1, Vzz's sign and axis say little."]}, "run_times": {"this_property": ["r²SCAN single point with electric field gradients (14 atoms, 675 k-points): 86 s on 16 vCPUs (Intel Xeon).", "r²SCAN single point with electric field gradients on a coarser k-mesh as a check (14 atoms, 324 k-points): 41 s on 4 vCPUs (Intel Xeon).", "r²SCAN single point (14 atoms, 324 k-points): 43 s on 16 vCPUs (Intel Xeon).", "Together these used 37 vCPU-minutes."]}}